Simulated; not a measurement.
{"formula": "TiNb", "space_group": "Pmma", "property": "Bader charges", "method": {"name": "r²SCAN, with Bader's analysis of the density", "program": "our DFT code", "known_error": "In our tests on over 100 crystals, our DFT code's and VASP's mean charges of an element differed by 0.01 e in the median, and by about 0.3 e at most, in perchlorates, where our DFT code's match a calculation with all the electrons."}, "notes": ["Sites are numbered by element in the order of the structure's list, and are given only where an element's atoms differ by 0.05 e or more.", "A Bader charge is not an oxidation state: in a salt it's usually smaller, and in an alloy it also counts how the atoms share the space.", "Our own script averages the atoms' charges, and gives any maximum of the density on a bond between two like atoms of a non-metal or metalloid to those atoms.", "Electrons between the atoms, as in an electride, count as an atom's unless the density has a maximum there.", "The remaining notes are on the crystal's structure and ground state.", "r²SCAN can give a metal moments that are too large, or that the real one lacks, and can choose the wrong order."], "caution": "The crystal's structure or ground state is in some doubt; see the notes after the results.", "structure": {"cell": {"a": 4.731, "b": 4.615, "c": 9.741}, "sites": [["Ti", "2e", 0.25, 0, 0.084], ["Ti", "2e", 0.25, 0, 0.4094], ["Ti", "2f", 0.25, 0.5, 0.5853], ["Nb", "2e", 0.25, 0, 0.756], ["Nb", "2f", 0.25, 0.5, 0.2538], ["Nb", "2f", 0.25, 0.5, 0.9112]], "relaxed_in": "r²SCAN", "starting_structure": "a calculated one from the Open Quantum Materials Database"}, "values": {"mean_charges_e": {"Ti": 0.65, "Nb": -0.65}, "charges_of_unlike_sites_e": {"Ti1": 0.82, "Ti2": 0.53, "Ti3": 0.6, "Nb1": -0.75, "Nb2": -0.78, "Nb3": -0.42}, "mean_basin_volumes_Å3": {"Ti": 13.8, "Nb": 21.6}}, "ground_state": {"method": "r²SCAN", "program": "our DFT code", "energy_above_hull_meV_per_atom": 53, "magnetic_order": "antiferromagnetic"}, "notes_on_the_results": {"notes": ["The remaining notes are on the crystal's structure and ground state.", "Another structure of this formula, one from OQMD in space group P2_1/m, lies 13 meV per atom below the crystal."]}, "run_times": {"this_property": ["Our DFT code, r²SCAN single point with Bader charges (24 atoms, 216 k-points, spin-polarised): 54 s on 16 vCPUs (AMD EPYC)."]}}